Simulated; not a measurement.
{"formula": "MgMnHfSe4", "space_group": "Imma", "property": "band gap", "method": {"name": "HSE06, without phonons or spin–orbit coupling, but for the values that name the coupling", "program": "dft", "known_error": "In our tests on eight chalcogenides of divalent manganese, HSE06 missed the measured gap by 0.3 eV on average, and was about 1 eV too narrow in the one oxide."}, "notes": ["Whether the gap is direct is judged in the zone of the magnetic cell, which is twice as large as the crystal's primitive cell and folds its bands.", "HSE06 can hold up moments and open a false gap in a compound that is really a metal, as many with one d electron or a mixed valence are.", "That is with the moments along c, and is only an estimate, since a magnet's band edges may be other states in the two methods.", "The remaining notes are on the crystal's structure and ground state.", "r²SCAN can choose the wrong magnetic order, or give one to a crystal that really has none."], "structure": {"cell": {"a": 7.786, "b": 7.83, "c": 11.307}, "sites": [["Mg", "4e", 0, 0.25, 0.641], ["Mn", "4c", 0.25, 0.25, 0.25], ["Hf", "4a", 0, 0, 0], ["Se", "8h", 0, 0.0191, 0.2349], ["Se", "8i", 0.2378, 0.25, 0.0025]], "relaxed_in": "r²SCAN", "starting_structure": "a calculated one from the Alexandria database"}, "values": {"band_gap_eV": 1.02, "gap_type": "direct", "least_direct_gap_eV": 1.02, "band_gap_with_spin_orbit_eV": 1.03}, "ground_state": {"method": "r²SCAN", "program": "dft", "energy_above_hull_meV_per_atom": 58, "band_gap_eV": 0.41, "band_gap_with_spin_orbit_eV": 0.41, "magnetic_order": "antiferromagnetic"}, "notes_on_the_results": {"notes": ["The gap with spin–orbit coupling is HSE06's, plus the 0.01 eV that the coupling adds to the gap in r²SCAN on this structure."]}, "run_times": {"this_property": ["HSE06 single point with band energies (28 atoms, 8 k-points, bands at 3 k-points, spin-polarised): 78 s on 32 vCPUs (AMD EPYC)."]}}